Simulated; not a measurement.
{"formula": "C12H32Se2Si4", "space_group": "P-1", "property": "refractive index and optical absorption", "method": {"name": "r²SCAN+rVV10 by independent particles, moved to HSE06's gap, without excitons, local fields, phonons or spin–orbit coupling", "program": "dft", "known_error": "In our tests on three crystals of molecules or rare-gas atoms the refractive index was 6 to 9% too high, partly because their relaxed cells are denser than the measured ones."}, "notes": ["The onsets rest on HSE06's gap, which is too narrow in such crystals, and leave out excitons, which lower a real edge and so take back much of that error, or reverse it. In our two tests, that gap lay 0.3 and 0.4 eV above the measured edge of absorption.", "Coordinates of k are in the reciprocal axes of the conventional cell.", "The remaining notes are on the crystal's structure and ground state.", "In a crystal of molecules, the gap in r²SCAN+rVV10 was typically 35 to 45% narrower than by G₀W₀ in our tests."], "structure": {"cell": {"a": 6.082, "b": 7.926, "c": 11.332, "alpha": 103.24, "beta": 95.37, "gamma": 106.63}, "sites": [["Si", "2i", 0.1194, 0.3813, 0.2169], ["Si", "2i", 0.1561, 0.1433, 0.3005], ["C", "2i", 0.0097, 0.539, 0.3294], ["C", "2i", 0.099, 0.7155, 0.931], ["C", "2i", 0.1219, 0.9686, 0.6487], ["C", "2i", 0.2303, 0.9642, 0.1844], ["C", "2i", 0.397, 0.2373, 0.4378], ["C", "2i", 0.4056, 0.5167, 0.1853], ["H", "2i", 0.0135, 0.3519, 0.7096], ["H", "2i", 0.1089, 0.0851, 0.6157], ["H", "2i", 0.1583, 0.5331, 0.6504], ["H", "2i", 0.1324, 0.5999, 0.416], ["H", "2i", 0.1586, 0.8724, 0.5733], ["H", "2i", 0.1735, 0.6126, 0.9505], ["H", "2i", 0.2384, 0.8349, 0.9256], ["H", "2i", 0.2713, 0.018, 0.7233], ["H", "2i", 0.3115, 0.883, 0.2289], ["H", "2i", 0.3492, 0.0288, 0.1292], ["H", "2i", 0.3598, 0.3394, 0.5089], ["H", "2i", 0.3814, 0.6149, 0.1355], ["H", "2i", 0.4192, 0.1294, 0.4783], ["H", "2i", 0.4376, 0.697, 0.5879], ["H", "2i", 0.4902, 0.4303, 0.1297], ["H", "2i", 0.4731, 0.406, 0.7292], ["Se", "2i", 0.0498, 0.2002, 0.9311]], "relaxed_in": "r²SCAN+rVV10", "starting_structure": "a measured one from the Crystallography Open Database"}, "values": {"refractive_index_at_long_wavelengths": 1.7, "electronic_permittivity": 2.9, "refractive_index_at_589_nm": 1.73, "refractive_index_at_589_nm_by_polarisation": {"at 23° from b": 1.7, "at 25° from a": 1.71, "at 38° from c": 1.78}, "birefringence_at_long_wavelengths": 0.079, "birefringence_at_589_nm": 0.085, "abbe_number": 38, "onset_of_direct_absorption_at_1_per_μm_eV": 4.84, "onset_above_band_gap_eV": 0.32, "onset_of_direct_absorption_at_10_per_μm_eV": 6.56, "direct_absorption_at_589_nm_per_μm": 0, "efficiency_of_an_ideal_solar_cell_0.5_μm_thick_by_direct_absorption_percent": 0.0}, "ground_state": {"method": "r²SCAN+rVV10", "program": "dft", "energy_above_hull_meV_per_atom": 115, "magnetic_order": "none"}, "notes_on_the_results": {"notes": ["Every transition is moved up by 0.85 eV, which makes the least direct gap 4.73 eV, as in HSE06. The band gap in HSE06 is 4.52 eV, and without phonons nothing is absorbed between the two.", "The transition across r²SCAN+rVV10's least direct gap, at a point near k = (0.01, −0.28, 0.61), is weak: its Kane energy 2|p|²/m is 0.05 eV, as a mean over polarisations. The first transition at that point whose mean Kane energy is 1 eV or more lies 2.35 eV higher.", "Some polarisation reaches 1 per μm at 4.76 eV, and at 5.23 eV all of them do, a spread of 0.46 eV. The first polarisation lies at 16° from b and the last at 22° from a, 83° apart. In between, the strongest absorption falls back to 1.7 per μm, at 4.97 eV.", "Up to 12 eV, the mean ε₂, smoothed by 0.1 eV, has peaks of 4.4 at 8.5 eV and 3.9 at 10.4 eV."]}, "run_times": {"this_property": ["HSE06 single point with band energies (50 atoms, 18 k-points, bands at 8 k-points): 22 s on 32 vCPUs (AMD EPYC).", "r²SCAN+rVV10 single point with independent-particle optics (50 atoms, 40 k-points, 20-point k-mesh for the optics, 186 bands, k·p interpolation between the k-points): 38 s on 16 vCPUs (AMD EPYC).", "r²SCAN+rVV10 single point with independent-particle optics (50 atoms, 40 k-points, 1 k-point for the optics, 76 empty bands): 24 s on 16 vCPUs (AMD EPYC).", "Together these used 28 vCPU-minutes."]}}